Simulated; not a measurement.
{"formula": "CdMn2O4", "space_group": "I4_1/amd", "property": "phonon spectrum", "method": {"name": "harmonic phonons by finite displacements in r²SCAN+U", "program": "The DFT code for the forces and phonopy 4.13 for the interpolation, with our own scripts for the force constants and sums", "known_error": "In our tests of r²SCAN on magnetic insulators, mostly with a U, the highest optical frequency at Γ, without any longitudinal shift, was typically 1% from the measured one and at worst 35% (17 crystals), and the entropy, which lacks the spins' part, up to 22% too low (4)."}, "notes": ["The force constants are from frozen waves at 5 distinct wavevectors, on a superlattice that is at least 11 Å across.", "Its magnetic state has less symmetry than its space group, as has any distortion that comes with it, which can split modes, and where it makes two kinds of one named point, the softer is listed.", "The LO–TO splitting is from Born charges and ε∞ found by perturbation theory with PBEsol+U, on the crystal as relaxed in PBEsol+U, with a U of 3.9 eV on Mn, so the longitudinal modes and the highest frequency are less sure than the rest.", "The optical frequencies at Γ are without the shift of the longitudinal modes.", "The sums over the modes are given whether or not the crystal survives to each temperature, and leave out anharmonicity, thermal expansion and the spins' part.", "An instability between the calculated wavevectors could be missed, as could a weak one to a uniform strain.", "The Debye temperature is that of a Debye spectrum with the same mean frequency, and can lie far from the usual one, which rests on the sound waves.", "The dispersion's lines are in the reciprocal axes of the conventional cell, and run from Γ up to the wave that doubles the primitive cell. A point with * is interpolated, which is least sure for the lowest branches, and can make a real mode imaginary. At ζ = 0 the longitudinal modes have their shift for that direction. The moments make some equivalent directions unlike. Each line is only one of those, and its indices don't say which.", "Wavevectors q are in the reciprocal axes of the conventional cell.", "The remaining notes are on the crystal's structure and ground state.", "In our tests on oxides, the gap in r²SCAN with a U missed measured ones by 0.5 eV on average, and was about as often too wide as too narrow.", "r²SCAN+U can choose the wrong magnetic order, or give one to a crystal that really has none."], "caution": "The crystal's structure or ground state is in some doubt; see the notes after the results.", "structure": {"origin_choice": 2, "cell": {"a": 5.837, "c": 9.866}, "sites": [["Cd", "4a", 0, 0.75, 0.125], ["Mn", "8d", 0, 0, 0.5], ["O", "16h", 0, 0.0335, 0.2656]], "relaxed_in": "r²SCAN+U (U = 1.7 eV on Mn)", "starting_structure": "a calculated one from the Materials Project"}, "values": {"has_imaginary_modes": false, "highest_frequency_cm-1": 677, "optical_frequencies_at_gamma_cm-1": [102, 103, 109, 113, 132, 146, 147, 152, 181, 198, 213, 222, 270, 274, 283, 288, 324, 352, 355, 370, 370, 371, 385, 385, 456, 468, 469, 474, 475, 477, 502, 557, 560, 595, 595, 596, 620, 644, 663], "highest_longitudinal_frequency_at_gamma_cm-1": 669, "frequencies_at_zone_boundary_cm-1": {"q = (1/2, 0, 1/2)": [64, 64, 81, 97, 102, 109, 130, 153, 161, 174, 175, 184, 190, 195, 259, 260, 264, 282, 310, 336, 337, 346, 358, 372, 382, 390, 422, 433, 435, 472, 490, 518, 540, 544, 550, 567, 581, 585, 618, 630, 642, 673], "q = (0, 0, 1)": [69, 69, 83, 83, 117, 117, 136, 136, 162, 162, 168, 168, 190, 190, 251, 251, 289, 289, 338, 338, 362, 362, 367, 367, 370, 370, 462, 462, 471, 471, 481, 481, 486, 486, 549, 549, 598, 598, 624, 624, 648, 648], "q = (1/2, 1/2, 0)": [80, 80, 99, 99, 112, 112, 157, 157, 173, 173, 188, 188, 209, 209, 252, 252, 267, 267, 311, 311, 332, 332, 366, 366, 395, 395, 420, 420, 453, 453, 544, 544, 564, 564, 575, 575, 579, 579, 614, 614, 622, 622]}, "dispersion_cm-1": {"(ζ, 0, 0)": {"ζ = 0": [0, 0, 0, 102, 107, 109, 113, 132, 146, 148, 152, 181, 201, 216, 222, 270, 274, 283, 288, 324, 352, 355, 370, 370, 373, 385, 385, 456, 468, 469, 474, 476, 502, 551, 557, 560, 595, 596, 620, 644, 663, 668], "ζ = 1/2*": [57, 76, 88, 90, 107, 107, 125, 155, 163, 165, 178, 181, 191, 199, 261, 261, 262, 274, 326, 336, 340, 343, 351, 371, 373, 401, 421, 434, 434, 472, 490, 518, 541, 543, 550, 570, 576, 595, 608, 633, 643, 674], "ζ = 1": [69, 69, 83, 83, 117, 117, 136, 136, 162, 162, 168, 168, 190, 190, 251, 251, 289, 289, 338, 338, 362, 362, 367, 367, 370, 370, 462, 462, 471, 471, 481, 481, 486, 486, 549, 549, 598, 598, 624, 624, 648, 648]}, "(ζ, ζ, 0)": {"ζ = 0": [0, 0, 0, 102, 108, 109, 113, 132, 147, 149, 152, 181, 198, 218, 222, 270, 274, 283, 288, 324, 352, 355, 370, 370, 374, 385, 385, 456, 468, 469, 474, 475, 502, 549, 557, 560, 595, 596, 620, 644, 663, 669], "ζ = 1/4*": [55, 66, 95, 96, 99, 104, 152, 157, 158, 159, 167, 180, 191, 196, 219, 236, 281, 306, 316, 329, 332, 342, 360, 373, 376, 387, 411, 440, 444, 488, 494, 503, 520, 554, 562, 584, 585, 586, 612, 628, 645, 666], "ζ = 1/2": [81, 81, 99, 99, 109, 109, 157, 157, 173, 173, 185, 185, 210, 210, 251, 251, 268, 268, 310, 310, 326, 326, 371, 371, 397, 397, 418, 418, 453, 453, 543, 543, 562, 562, 574, 574, 579, 579, 614, 614, 623, 623]}, "(0, 0, ζ)": {"ζ = 0": [0, 0, 0, 102, 103, 109, 113, 132, 146, 147, 153, 181, 198, 213, 222, 270, 274, 288, 324, 352, 355, 360, 370, 370, 371, 385, 445, 457, 468, 469, 474, 475, 477, 502, 557, 560, 595, 596, 604, 620, 644, 663], "ζ = 1/2*": [46, 47, 85, 92, 93, 115, 117, 137, 153, 155, 155, 180, 195, 205, 231, 268, 278, 290, 328, 347, 358, 359, 370, 370, 370, 379, 452, 464, 465, 471, 472, 480, 480, 496, 553, 556, 597, 597, 610, 627, 641, 660], "ζ = 1": [69, 69, 83, 83, 117, 117, 136, 136, 162, 162, 168, 168, 190, 190, 251, 251, 289, 289, 338, 338, 362, 362, 367, 367, 370, 370, 462, 462, 471, 471, 481, 481, 486, 486, 549, 549, 598, 598, 624, 624, 648, 648]}}, "density_of_states": {"bin_width_cm-1": 40, "percent_of_modes": [0, 4, 10, 6, 11, 4, 3, 6, 9, 8, 5, 4, 5, 6, 9, 6, 3]}, "mean_frequency_cm-1": 345, "mean_frequency_by_element_cm-1": {"Cd": 131, "Mn": 270, "O": 436}, "debye_temperature_of_the_mean_frequency_K": 662, "widest_gap_cm-1": 0, "zero_point_energy_meV_per_atom": 64.1, "vibrational_free_energy_meV_per_atom": {"50 K": 64, "100 K": 62, "200 K": 53, "298 K": 36, "600 K": -53, "1000 K": -226}, "vibrational_entropy_J_per_K_mol_atoms": {"50 K": 1.4, "100 K": 5.1, "200 K": 13.1, "298 K": 20.0, "600 K": 35.2, "1000 K": 47.4}, "isochoric_heat_capacity_J_per_K_mol_atoms": {"50 K": 3.1, "100 K": 7.9, "200 K": 15.4, "298 K": 19.3, "600 K": 23.3, "1000 K": 24.3}, "isochoric_specific_heat_at_298_K_J_per_g_K": 0.473, "mean_on_site_force_constant_N_per_m": {"Cd": 161, "Mn": 310, "O": 200}, "rms_displacement_along_one_axis_at_298_K_Å": {"Cd": 0.086, "Mn": 0.075, "O": 0.084}, "rms_displacement_along_one_axis_at_0_K_Å": {"Cd": 0.038, "Mn": 0.04, "O": 0.055}, "rms_displacement_by_axis_at_298_K_Å": {"Cd": {"c": 0.08, "perpendicular to c": 0.088}, "Mn": {"c": 0.086, "perpendicular to c": 0.069}, "O": {"c": 0.094, "perpendicular to c": 0.078}}}, "ground_state": {"method": "r²SCAN+U", "program": "dft", "energy_above_hull_meV_per_atom": 0, "magnetic_order": "antiferromagnetic"}, "notes_on_the_results": {"notes": ["The zone's boundary is listed only where a wave doubles the cell. The softest mode there has 44% of its kinetic energy on Cd, 37% on Mn and 19% on O. Mn moves furthest.", "The spectrum has no gap wider than 6 cm⁻¹.", "The forces are those of its calculated antiferromagnetic order at 0 K.", "The remaining notes are on the crystal's structure and ground state.", "Learned potentials relaxed some other structures of this formula and put them higher, and DFT didn't calculate them, so one may still be lower.", "In its magnetic order, a distortion strains the crystal by up to 0.6%, which is averaged out in the structure that is given."]}, "run_times": {"this_property": ["r²SCAN+U single point, 57 runs (spin-polarised): from 11 s (14 atoms, 128 k-points) to 60 s (28 atoms, 64 k-points) on 16 vCPUs (AMD EPYC), summing to 35 min.", "PBEsol+U single point, 4 runs (14 atoms, spin-polarised): from 8 s (32 k-points, light settings) to 19 s (4×4×4 k-mesh) on 4 vCPUs (AMD EPYC), summing to 54 s.", "PBEsol+U single point (14 atoms, 245 k-points, spin-polarised): 12 s on 16 vCPUs (AMD EPYC).", "PBEsol+U search for the lowest filling of the orbitals, 2 runs (14 atoms, 16 k-points, spin-polarised, light settings): 6 to 11 s each on 4 vCPUs (AMD EPYC).", "PBEsol+U relaxation (14 atoms, 4×4×4 k-mesh, spin-polarised, 5 steps): 10 s on 16 vCPUs (AMD EPYC).", "PBEsol+U single point with band energies, 3 runs (14 atoms, 245 k-points, spin-polarised): from 17 s (bands at 60 k-points) to 20 s (bands at 84 k-points) on 16 vCPUs (AMD EPYC), summing to 55 s.", "PBEsol+U DFPT permittivity and Born charges with their ground state (14 atoms, 128 k-points, further k-points of its own for the field's response, spin-polarised): 62 s on 16 vCPUs (AMD EPYC).", "phonopy, phonon spectrum and thermal properties from given force constants (14 atoms): 4 s on 4 vCPUs (AMD EPYC).", "phonopy, phonon density of states from given force constants (14 atoms): 2 s on 4 vCPUs (AMD EPYC).", "phonopy, phonon dispersion from given force constants (14 atoms): 1 s on 4 vCPUs (AMD EPYC).", "Together these used 10 vCPU-hours."]}}